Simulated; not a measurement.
{"formula": "Ba2LaCu4O8", "space_group": "Cmmm", "property": "Bader charges", "method": {"name": "r²SCAN, with Bader's analysis of the density", "program": "our DFT code", "known_error": "In our tests on over 100 crystals, our DFT code's and VASP's mean charges of an element differed by 0.01 e in the median, and by about 0.3 e at most, in perchlorates, where our DFT code's match a calculation with all the electrons."}, "notes": ["Sites are numbered by element in the order of the structure's list, and are given only where an element's atoms differ by 0.05 e or more.", "A Bader charge is not an oxidation state: in a salt it's usually smaller, and in an alloy it also counts how the atoms share the space.", "Our own script averages the atoms' charges, and gives any maximum of the density on a bond between two like atoms of a non-metal or metalloid to those atoms.", "Electrons between the atoms, as in an electride, count as an atom's unless the density has a maximum there.", "The remaining notes are on the crystal's structure and ground state.", "Without a U, r²SCAN can turn an insulating oxide or halide with moments into a metal.", "r²SCAN can give a metal moments that are too large, or that the real one lacks, and can choose the wrong order."], "values": {"mean_charges_e": {"Ba": 1.57, "La": 2.11, "Cu": 1.1, "O": -1.21}, "charges_of_unlike_sites_e": {"O1": -1.26, "O2": -1.25, "O3": -1.09, "O4": -1.24}, "mean_basin_volumes_Å3": {"Ba": 22.4, "La": 17.0, "Cu": 11.5, "O": 12.7}}, "structure": {"cell": {"a": 3.891, "b": 27.331, "c": 3.931}, "sites": [["Ba", "4i", 0, 0.1371, 0], ["La", "2a", 0, 0, 0], ["Cu", "4j", 0, 0.2866, 0.5], ["Cu", "4j", 0, 0.4339, 0.5], ["O", "4i", 0, 0.4416, 0], ["O", "4j", 0, 0.0574, 0.5], ["O", "4j", 0, 0.2183, 0.5], ["O", "4j", 0, 0.3529, 0.5]], "relaxed_in": "r²SCAN", "starting_structure": "a calculated one, made by putting other elements into a structure from the Materials Project or the Crystallography Open Database and relaxing it with the learned potential PET-OMat"}, "ground_state": {"method": "r²SCAN", "program": "our DFT code", "energy_above_hull_meV_per_atom": 0, "magnetic_order": "antiferromagnetic"}, "run_times": {"this_property": ["Our DFT code, r²SCAN single point with Bader charges (30 atoms, 243 k-points, spin-polarised): 3.0 min on 16 vCPUs (AMD EPYC)."]}}